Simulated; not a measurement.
{"formula": "CsYTe3O8", "space_group": "R-3", "property": "the gap in a hybrid made for molecules, with unscreened exchange at long range", "method": {"name": "a long-range corrected hybrid, starting from the crystal as relaxed in r²SCAN", "program": "dft", "settings": {"hybrid": "CAM-B3LYP"}, "run_in": "CAM-B3LYP", "as_run": ["The DFT code calculated the crystal as relaxed in r²SCAN, with no atom moved, in CAM-B3LYP, which has 19% exact exchange at short range and 65% at long range, with parameters fitted to molecules."], "in_general": "CAM-B3LYP (Yanai et al., 2004) and LC-ωPBE (Vydrov and Scuseria, 2006) lack a crystal's screening. Spin–orbit coupling and zero-point motion are left out. Allowing for those, in our tests CAM-B3LYP's gaps were 1 to 3 eV too wide in semiconductors and main-group oxides, and LC-ωPBE's 4 to 5, reaching 5 and 7 with partly filled d shells. CAM-B3LYP was within about 1 eV in alkali halides and alkaline-earth fluorides. The DFT code gives the levels and the moments. Our own scripts find the band edges, taking levels between the k-mesh's points from a like hybrid of shorter range."}, "notes": ["The DFT code calculated the crystal as relaxed in r²SCAN, with no atom moved, in CAM-B3LYP, which has 19% exact exchange at short range and 65% at long range, with parameters fitted to molecules."], "values": {"band_gap_by_CAM-B3LYP_in_eV": 7.69}, "structure": {"cell": {"a": 7.341, "c": 29.149}, "sites": [["Cs", "6c", 0, 0, 0.1422], ["Y", "3a", 0, 0, 0], ["Y", "3b", 0, 0, 0.5], ["Te", "18f", 0.0011, 0.4972, 0.9402], ["O", "6c", 0, 0, 0.261], ["O", "6c", 0, 0, 0.383], ["O", "18f", 0.0062, 0.2486, 0.9515], ["O", "18f", 0.0413, 0.5244, 0.1227]], "relaxed_in": "r²SCAN", "starting_structure": "a measured one from the Crystallography Open Database"}, "notes_on_the_results": {"notes": ["Band gap (CAM-B3LYP): 7.69 eV, indirect, from a point near k = (0, 0.39, 0.55) to a point near k = (0.65, −0.29, 0.49). The least direct gap is 7.75 eV, at a point near k = (0.48, −0.19, 0.17). r²SCAN's own gap is 3.85 eV, and its least direct gap is 3.90 eV. Here k is in the reciprocal axes of the conventional cell."]}, "run_times": {"this_calculation": ["CAM-B3LYP single point (26 atoms, 16 k-points): 50 s on 16 vCPUs (AMD EPYC).", "The DFT code, double-range-separated hybrid single point with band energies (26 atoms, 16 k-points, bands at 5 k-points): 85 s on 16 vCPUs (AMD EPYC).", "Together these used 36 vCPU-minutes."]}}